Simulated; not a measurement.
{"material": "amorphous Zr₆₀Ta₃₁Hf₉", "family": "amorphous metals", "design": {"base": "Zr", "second": "Ta", "second_percent": 31, "third": "Hf", "third_percent": 9, "fourth": null, "fourth_percent": 0}, "nominal_atomic_percent": {"Hf": 9.0, "Ta": 31.0, "Zr": 60.0}, "method": "One cell of this glass, which learned potentials quenched from the melt and DFT then relaxed. One cell's values scatter about the glass's. So fast a quench leaves more disorder than a real glass has, and the composition may really crystallise or unmix. VASP then calculated the cells in r²SCAN at one k-point, without spin. A cell counts as relaxed if no force is over 0.15 eV/Å. For the moduli, our DFT code relaxed the atoms of this cell further, to a tolerance of 0.01 eV/Å, in r²SCAN at one k-point, at VASP's volume and with spin treated as in VASP. No atom moved by more than 0.04 Å. Our DFT code then relaxed the atoms again under each of six strains, at ±1%. A cell gives no moduli if an atom then moves by over 0.15 Å. One k-point is coarse for a metal, so a finer mesh could move the moduli either way. The moduli are Voigt's averages, an upper bound. Neighbours are counted within the mean of their solid-angle shells, and their means are over the atoms. The mean bond length averages each kind of bond's median. The formation energy is from the elements' crystals and molecules, whose runs had their own cutoff and k-meshes, with no correction.", "check_against_measurements": {"summary": "Against measurements on amorphous metals, this method's mean error, and its root-mean-square error in a change, were: density 3% high and 9% (31 cases); Young's modulus 9% low and 17% (58 cases, and 2 with no value). Over amorphous materials of all sorts, they were 1% high and 2% for 50 bond lengths, and 1% high and 13% for 53 coordination numbers. No formation energy or thermal conductivity was compared. Magnetisations were compared almost only for alloys rich in Fe, Co and Ni. The spins start parallel, so a dilute alloy can keep a moment here and really be no ferromagnet, as Co₄₅Y₅₅ did, with 0.12 T. Moduli for which DFT relaxed the atoms under strain, as here, weren't compared with measurements. In those that were, a learned potential proposed how the atoms shift, which relaxes them less fully, and so gives stiffer values. So this record's method is probably further below measured moduli, on average, than that comparison shows.", "properties": {"density": {"bar": "missed, with an error in a change of 9%, against a bar of 5.5% and 80% for predicting no change", "least_change_taken_as_resolved": "10%"}, "Young's modulus": {"bar": "unchecked", "least_change_taken_as_resolved": "22%"}}}, "atoms_in_the_cell": {"Hf": 9, "Ta": 30, "Zr": 59}, "density_g_per_cm3": 9.687, "youngs_modulus_gpa": 61.875, "mean_coordination": 12.429, "mean_bond_length_angstrom": 3.14, "formation_energy_ev_per_atom": 0.181, "bulk_modulus_gpa": 107.69, "shear_modulus_gpa": 22.031, "failures": [], "structure_from_the_learned_potential": {"cubic_cell_side_angstrom": 12.879, "positions_angstrom": {"Hf": [[3.427, 6.043, 11.742], [5.041, 7.191, 9.318], [5.667, 8.682, 6.689], [10.683, 0.251, 12.587], [3.336, 8.765, 4.417], [1.977, 0.674, 5.949], [10.246, 5.087, 10.602], [4.415, 4.446, 1.423], [2.169, 2.08, 0.687]], "Ta": [[5.504, 3.931, 4.582], [6.352, 2.588, 7.148], [0.763, 7.664, 2.563], [4.213, 10.194, 8.998], [2.035, 3.56, 11.13], [9.082, 12.11, 9.741], [2.797, 8.713, 7.291], [5.126, 1.951, 12.622], [0.41, 5.828, 11.125], [10.894, 9.038, 6.343], [2.109, 10.91, 11.445], [1.971, 2.374, 8.569], [9.405, 0.957, 2.283], [12.579, 3.845, 9.318], [10.299, 3.665, 1.642], [5.849, 5.473, 7.084], [3.653, 6.433, 6.078], [1.314, 7.956, 12.739], [12.156, 1.605, 1.941], [4.185, 0.787, 8.117], [8.67, 5.408, 0.219], [6.749, 10.06, 0.015], [3.085, 0.917, 10.915], [10.067, 9.51, 9.147], [3.747, 11.224, 6.411], [10.632, 6.348, 5.663], [5.639, 9.45, 2.362], [4.931, 0.815, 5.421], [0.635, 12.475, 0.209], [12.112, 0.462, 4.685]], "Zr": [[8.458, 10.389, 7.113], [1.5, 0.056, 2.954], [11.871, 6.657, 8.306], [11.096, 8.538, 3.504], [6.283, 4.551, 11.731], [6.856, 1.569, 9.919], [8.571, 7.165, 7.766], [10.466, 2.896, 4.488], [4.27, 9.109, 12.016], [8.641, 10.925, 2.106], [8.726, 2.673, 12.253], [10.256, 4.048, 7.493], [12.208, 5.251, 3.472], [1.269, 5.028, 1.044], [4.584, 3.597, 9.452], [11.511, 8.045, 11.029], [11.375, 11.807, 7.559], [3.923, 11.595, 3.588], [9.446, 10.209, 11.987], [7.567, 1.54, 4.596], [8.693, 8.213, 1.405], [7.205, 3.255, 1.985], [12.103, 3.294, 12.296], [6.442, 12.228, 7.674], [1.741, 11.951, 8.577], [9.679, 11.782, 4.788], [8.373, 8.437, 4.721], [1.999, 8.29, 10.05], [3.519, 7.342, 1.736], [2.235, 5.576, 8.62], [8.152, 7.373, 11.02], [10.196, 1.903, 9.79], [11.414, 6.51, 0.705], [0.097, 9.451, 8.191], [11.631, 11.665, 2.473], [0.674, 10.629, 5.206], [12.066, 9.668, 0.619], [5.872, 6.755, 3.918], [8.068, 4.722, 5.61], [9.026, 5.81, 3.052], [7.647, 4.442, 9.085], [6.54, 10.997, 4.742], [0.406, 4.406, 6.361], [2.022, 10.13, 1.733], [3.883, 12.204, 0.588], [7.02, 9.797, 9.847], [12.219, 1.695, 7.354], [2.573, 5.306, 3.824], [4.133, 1.985, 2.947], [1.041, 2.789, 3.849], [9.07, 1.079, 7.127], [6.166, 6.965, 0.594], [6.403, 0.001, 2.233], [12.055, 11.132, 10.611], [3.46, 3.38, 6.35], [5.241, 12.037, 10.86], [0.237, 1.046, 10.553], [7.66, 12.841, 12.469], [0.622, 7.436, 5.64]]}}, "structure_relaxed_by_dft": {"cubic_cell_side_angstrom": 12.864, "positions_angstrom": {"Hf": [[3.375, 6.029, 11.847], [4.975, 7.314, 9.522], [5.763, 8.659, 6.856], [10.679, 0.276, 12.544], [3.521, 8.779, 4.525], [2.015, 0.654, 5.928], [10.253, 5.101, 10.534], [4.371, 4.413, 1.396], [2.132, 2.04, 0.657]], "Ta": [[5.51, 4.0, 4.448], [6.341, 2.664, 7.114], [0.701, 7.479, 2.562], [4.126, 10.23, 9.132], [2.118, 3.527, 11.148], [9.143, 12.213, 9.751], [2.892, 8.601, 7.4], [5.068, 1.994, 12.594], [0.397, 5.815, 11.154], [11.02, 9.079, 6.265], [2.072, 10.951, 11.465], [1.952, 2.42, 8.517], [9.297, 0.893, 2.282], [12.593, 3.912, 9.258], [10.176, 3.643, 1.614], [5.918, 5.543, 7.357], [3.756, 6.392, 6.109], [1.15, 7.878, 12.803], [12.064, 1.69, 1.967], [4.166, 0.805, 8.073], [8.564, 5.364, 0.117], [6.796, 10.001, 12.77], [3.131, 0.903, 10.857], [10.204, 9.589, 9.072], [3.727, 11.171, 6.474], [10.676, 6.418, 5.56], [5.584, 9.561, 2.206], [4.977, 0.833, 5.428], [0.593, 12.446, 0.215], [12.071, 0.5, 4.67]], "Zr": [[8.528, 10.303, 7.127], [1.491, 0.052, 2.904], [12.001, 6.682, 8.225], [11.118, 8.6, 3.455], [6.182, 4.573, 11.591], [6.805, 1.5, 9.82], [8.678, 7.168, 7.718], [10.406, 2.858, 4.444], [4.206, 9.104, 12.174], [8.624, 10.828, 2.115], [8.741, 2.632, 12.17], [10.312, 4.086, 7.347], [12.138, 5.094, 3.457], [1.174, 4.927, 1.082], [4.574, 3.552, 9.391], [11.356, 7.976, 10.995], [11.434, 11.796, 7.484], [3.828, 11.557, 3.64], [9.427, 10.247, 11.951], [7.531, 1.612, 4.497], [8.699, 8.164, 1.307], [7.092, 3.176, 1.873], [12.03, 3.29, 12.237], [6.487, 12.181, 7.612], [1.762, 12.014, 8.587], [9.591, 11.731, 4.772], [8.404, 8.501, 4.683], [2.008, 8.294, 10.202], [3.496, 7.199, 1.949], [2.273, 5.612, 8.655], [7.997, 7.312, 10.895], [10.218, 2.019, 9.741], [11.312, 6.468, 0.722], [0.24, 9.481, 8.143], [11.556, 11.721, 2.446], [0.767, 10.631, 5.144], [11.925, 9.607, 0.664], [5.935, 6.828, 4.033], [8.014, 4.82, 5.643], [8.886, 5.786, 3.024], [7.791, 4.338, 9.074], [6.453, 10.888, 4.737], [0.451, 4.366, 6.33], [1.909, 10.034, 1.879], [3.82, 12.175, 0.603], [7.069, 9.891, 9.761], [12.211, 1.647, 7.33], [2.53, 5.194, 3.879], [4.15, 1.956, 2.925], [1.125, 2.722, 3.851], [9.023, 1.132, 7.093], [6.131, 6.911, 0.599], [6.323, 12.805, 2.229], [12.063, 11.094, 10.626], [3.539, 3.41, 6.344], [5.298, 12.04, 10.912], [0.27, 1.073, 10.529], [7.602, 12.858, 12.521], [0.766, 7.456, 5.568]]}}, "run_times": ["tight r²SCAN relaxation in our DFT code, 5 runs (98 to 102 atoms): 45 to 168 s each on 16 vCPUs (AMD EPYC, Intel Xeon).", "r²SCAN relaxations in our DFT code at a strain of each sign, 17 runs (98 to 102 atoms): 112 to 600 s each on 16 vCPUs (AMD EPYC, Intel Xeon)."]}